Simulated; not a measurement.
{"step": "(Cp)* → cyclo[CCHCHCHCH]* + H*", "abbreviations": {"Cp": "cyclopentadienyl, C5H5"}, "face": "γ-TiAl(110)", "about": "Part of a network of reactions for the thermal atomic layer deposition of TiAl on itself. The slab was cut from the crystal at rev-vdW-DF2's lattice (a = 2.808, c = 4.064 Å), and is 8.4 Å thick, with its lowest 57% of atoms held and Al outermost. Its indices are those of the usual four-atom cell, whose a is √2 times that one. In rev-vdW-DF2 it had the lowest surface energy, by only 1 to 3%, of 8 endings of 5 low-index faces that aren't polar, each in its smallest cell, at chemical potentials midway between those of the film's equilibria with its two neighbouring solids. In rev-vdW-DF2's tests of this slab with Cl, CO and an adatom, a finer k-mesh than the energies' moved an energy of adsorption by up to 0.02 eV (1.3%), a wider cell (where the site was the same) by 0.02 eV (1.4%), and more held layers by 0.09 eV (6.0%), where the percentages are of those energies' mean size. The film is taken to be this form of the crystal, though it may grow in another, or be amorphous. The clean slab has no moment in rev-vdW-DF2, but r²SCAN+rVV10 has a magnetic state that is 5 meV an atom lower, which isn't used.", "method": "Plane-wave PAW DFT in our DFT code. rev-vdW-DF2 made the structures and vibrations, from starts that learned potentials proposed, and r²SCAN+rVV10, optB88-vdW and RPBE are single points on those structures. optB88-vdW is close kin to rev-vdW-DF2, so their agreement shows little, and RPBE has no dispersion, so it binds large fragments too weakly. A star marks what is adsorbed. Each fragment is alone in its cell on a clean face, where a film that grows is crowded and rough. Energies are electronic, with no zero-point energy unless they say so. The slab is Al48Ti36, with its lowest 48 atoms held, in a cell of 1.37 nm² by 27.5 Å, with a dipole correction. Its k-mesh is 2×2 shifted for structures and 3×3 for energies, which are extrapolated from a Gaussian smearing of 0.2 eV. Each energy had a search for lower electronic states. rev-vdW-DF2's also tested for a magnet, and the other methods have spin only where it found one. Wavenumbers are with the slab held still, so by the reduced mass the stretch of a bond to one of its atoms is too low, by up to about half where that atom is much the lighter. Reactants and products are each at their lowest found, and apart, from runs that aren't among those timed here. Atoms count as bonded within 1.22 times the sum of their covalent radii plus 0.1 Å, and hollows of different stacking aren't told apart.", "search": "The learned potential PET-MAD began 18 scans and 40 guesses with the bonds half made, and refined the lowest, which it also tried at 24 other places. Another learned potential climbed from 32 copies of the lowest tops. DFT tried 2 of the lowest paths, and a lower one may exist. Moves between sites and conformers are taken to be faster than the step. One calculator jumped between all these structures, which is the likely cause of any warning on its trajectory's energy.", "known_errors": ["Against 15 barriers of small molecules on Ru, Rh, Ir and NiAl, derived from measurements (three are those of functionals that match molecular beams, one of them RPBE), the mean absolute error was 0.41 eV (46% of the mean size) in rev-vdW-DF2, 0.50 (55%) in r²SCAN+rVV10, 0.35 (39%) in optB88-vdW and 0.16 (18%) in RPBE. On average rev-vdW-DF2 put the 7 from the gas 0.56 eV (77%) too low, the 5 splittings on the surface 0.29 eV (31%) too low and the 3 recombinations 0.28 eV (22%) too high. In rev-vdW-DF2, 29 differences between them of over 0.2 eV (0.87 on average) were 58% off, and 86% had the right sign. So rev-vdW-DF2 missed our pass mark (0.2 eV and 25%, with differences under 50% off and 85% right in sign). RPBE met it. Trends between faces are barely tested. No measured case had a halogen, a precursor or a large ligand, or was on Mo or a silicide.", "A random 162 steps were searched again on PET-MAD alone, about three times as hard and from another seed. In rev-vdW-DF2 its top was over 0.1 eV lower (about 14% of a typical barrier) in 24, and that much higher in 11. Only 10 of the lower ones were converged saddles that lead to the products, and those were at most 0.5 eV lower.", "As a test of the program alone, VASP made r²SCAN+rVV10 single points on the same structures for 1099 steps of smaller fragments without spin. Its barriers differed from our DFT code's by a mean 0.004 eV (0.6% of their mean size), and by at most 0.03."], "outcome": "The top is a saddle that was converged on DFT's forces, with a negative curvature along its mode. DFT relaxations from its two sides gave the structures before and after it. Those could stop at 0.05 eV/Å, so either may be a shelf and no true minimum.", "top_above_the_reactants_eV": {"rev-vdW-DF2": 1.04, "r²SCAN+rVV10": 1.05, "optB88-vdW": 1.12, "RPBE": 1.25, "range": "0.21 eV, 19% of their mean size (0.08 eV without RPBE)"}, "reaction_energy_eV": {"rev-vdW-DF2": -0.07, "r²SCAN+rVV10": -0.07, "optB88-vdW": 0.01, "RPBE": 0.5, "range": "0.57 eV, 351% of their mean size (0.08 eV without RPBE)", "signs": "differ, but only by RPBE's"}, "rates": {"about": "By transition-state theory, at kT/h over the highest in free energy of the top and the two sides, with no tunnelling, diffusion or count of equivalent paths. Where two fragments meet, a constant is per site, and is to be multiplied by both coverages. The adsorbate's atoms vibrate harmonically on a rigid slab, with imaginary modes and those under 50 cm⁻¹ raised to that, which understates the entropy of what is loosely bound.", "°C": [200, 300, 400], "forward": {"rev-vdW-DF2_zero_point_change_to_the_top_eV": -0.21, "rev-vdW-DF2_prefactor_over_the_top_at_300_°C_per_s": "1.8e+12", "log10_rate_constant_per_s": {"rev-vdW-DF2": [3.3, 4.9, 6.0], "r²SCAN+rVV10": [3.2, 4.9, 6.0], "optB88-vdW": [2.5, 4.2, 5.5], "RPBE": [1.1, 3.1, 4.5], "range": [2.2, 1.8, 1.5], "range_without_RPBE": [0.8, 0.7, 0.5]}}, "backward": {"rev-vdW-DF2_zero_point_change_to_the_top_eV": 0.0, "rev-vdW-DF2_prefactor_over_the_top_at_300_°C_per_s": "5.3e+13", "log10_rate_constant_per_s": {"rev-vdW-DF2": [1.7, 3.9, 5.4], "r²SCAN+rVV10": [1.7, 3.9, 5.4], "optB88-vdW": [1.8, 4.0, 5.5], "RPBE": [5.7, 7.1, 8.2], "range": [4.0, 3.2, 2.8], "range_without_RPBE": [0.1, 0.1, 0.1]}}}, "in_rev-vdW-DF2": {"apart": {"(Cp)*": "C to 1 Al (×2)", "cyclo[CCHCHCHCH]*": "C to 2 Al and 1 Ti; C to 1 Al; C to 1 Al and 2 Ti; H to 1 Ti", "H*": "H to 1 Al and 2 Ti"}, "along_the_path": {"before": {"eV_against_the_top_on_the_structures_mesh": -1.05, "parting_C7–H8_Å": 1.09, "bonded": "C to 1 Al (×2)"}, "top": {"eV_against_the_top_on_the_structures_mesh": 0.0, "parting_C7–H8_Å": 1.56, "bonded": "C to 1 Al (×2); C to 2 Al and 1 Ti; H to 1 Al and 1 Ti"}, "after": {"eV_against_the_top_on_the_structures_mesh": -0.77, "parting_C7–H8_Å": 2.33, "bonded": "C to 1 Al (×2); C to 2 Al and 1 Ti; H to 1 Al and 2 Ti"}}, "at_the_top": {"bonds_to_the_slab_Å": {"C5–Al(s)": [2.14], "C7–Al(s)": [2.28, 2.34], "C7–Ti(s)": [2.34], "H8–Ti(s)": [1.86], "H8–Al(s)": [1.88], "C9–Al(s)": [2.21]}, "own_bonds_Å": {"C1–C3": 1.38, "C3–C5": 1.43, "C5–C7": 1.47, "C1–C9": 1.43, "C7–C9": 1.46}, "bader_charge_e": -1.9, "bader_charges_e": {"C1": -0.04, "C3": -0.04, "C5": -0.43, "C7": -0.69, "C9": -0.36}, "work_function_eV": {"clean": 4.29, "with_it": 4.11}, "d_band_centre_of_the_bonded_atoms_when_clean_eV": 1.13, "largest_move_of_a_slab_atom_Å": 0.3, "wavenumbers_cm-1": "811i 87 92 146 186 212 284 509 576 620 662 710 753 807 818 882 948 1013 1040 1089 1110 1245 1273 1334 1376 1447 3046 3075 3113 3131", "structure_Å": "C1 0.00 0.00 3.20; H2 0.33 0.66 4.00; C3 0.10 -1.38 3.17; H4 0.51 -2.01 3.95; C5 -0.48 -1.86 1.95; H6 -0.93 -2.85 1.86; C7 -0.99 -0.72 1.17; H8 -2.34 -1.31 0.65; C9 -0.64 0.43 1.99; H10 -1.09 1.42 1.85; Al(s) 0.56 -2.11 0.11; Ti(s) -1.79 -0.71 -1.03; Al(s) 0.42 0.72 0.08; Al(s) -3.92 -2.10 0.01"}}, "run_times": ["a search for a fragment's poses with the learned potential PET-MAD (94 atoms): 593 s on 16 vCPUs (AMD EPYC).", "a search for a step's saddles with the learned potential PET-MAD (94 atoms): 803 s on 16 vCPUs (AMD EPYC).", "rev-vdW-DF2 search for a saddle and its ends in our DFT code, with the learned potential PET-MAD choosing the steps (94 atoms): 1,402 s on 16 vCPUs (Intel Xeon).", "rev-vdW-DF2 relaxation of a slab in our DFT code (84 atoms): 24 s on 16 vCPUs (AMD EPYC).", "rev-vdW-DF2 single point on a slab in our DFT code, with a search for lower electronic states, 3 runs (84 to 94 atoms): 22 to 1,207 s each on 16 vCPUs (AMD EPYC, Intel Xeon).", "r²SCAN+rVV10 single point on a slab in our DFT code, with a search for lower electronic states, 2 runs (84 to 94 atoms): 122 to 165 s each on 16 vCPUs (AMD EPYC).", "optB88-vdW single point on a slab in our DFT code, with a search for lower electronic states, 2 runs (84 to 94 atoms): 37 to 53 s each on 16 vCPUs (AMD EPYC).", "RPBE single point on a slab in our DFT code, with a search for lower electronic states, 2 runs (84 to 94 atoms): 27 to 53 s each on 16 vCPUs (AMD EPYC, Intel Xeon).", "searches for saddles and their ends with a learned potential, and not DFT (94 atoms): 19 s on one shared H100.", "rev-vdW-DF2 force constants of an adsorbate by finite differences in our DFT code, 2 runs (94 atoms): 1,188 to 1,790 s each on 16 vCPUs (Intel Xeon)."]}